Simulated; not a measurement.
{"formula": "YTiAu4", "space_group": "P4/mmm", "property": "plasma frequency and Fermi velocity", "method": {"name": "r²SCAN", "program": "The DFT code and BoltzTraP2 26.3.1", "known_error": "In our tests on 28 metals, its plasma frequencies missed the measured ones by 13% in the median and were mostly too high, most of all in the magnets Fe and FeSn, at 1.7 and 2.6 times the measured."}, "notes": ["BoltzTraP2 interpolated the bands from 255 irreducible k-points. The sums over the Fermi surface are at 300 K, without spin–orbit coupling. The plasma frequency is Drude's, unscreened. All electrons are taken to have one mean free path λ, which isn't calculated. Correlations that make electrons heavier are left out.", "These are the figures of the magnetic order that is given, and can change much with that order.", "The remaining notes are on the crystal's structure and ground state.", "r²SCAN can give a metal moments that are too large, or that the real one lacks, and can choose the wrong order."], "structure": {"cell": {"a": 3.569, "c": 8.866}, "sites": [["Y", "1a", 0, 0, 0], ["Ti", "1d", 0.5, 0.5, 0.5], ["Au", "2g", 0, 0, 0.3443], ["Au", "2h", 0.5, 0.5, 0.1803]], "relaxed_in": "r²SCAN", "starting_structure": "a calculated one from the Alexandria database"}, "values": {"plasma_frequency_eV": 2.97, "rms_fermi_velocity_1e5_m_per_s": 3.98, "resistivity_times_mean_free_path_1e-16_ohm_m2": 24.7, "lowest_plasma_frequency_eV": 1.8, "highest_plasma_frequency_eV": 3.4, "resistivity_times_mean_free_path_along_best_axis_1e-16_ohm_m2": 19.4, "resistivity_times_mean_free_path_along_worst_axis_1e-16_ohm_m2": 53.8}, "ground_state": {"method": "r²SCAN", "program": "dft", "energy_above_hull_meV_per_atom": 46, "magnetic_order": "antiferromagnetic"}, "notes_on_the_results": {"notes": ["The plasma frequency is 3.40 eV in the ab plane and 1.80 along c, with a root mean square of 2.97. On their own k-mesh, these sums have 0.40 states per eV and atom at the Fermi level.", "The resistivity times λ is 19.4 × 10⁻¹⁶ Ω m² in the ab plane and 53.8 along c, with a harmonic mean of 24.7."]}, "run_times": {"this_property": ["r²SCAN single point with band energies, 5 runs (12 atoms, 392 k-points, spin-polarised): from 27 s (bands at 45 k-points) to 69 s (bands at 320 k-points) on 16 vCPUs, summing to 3.9 min.", "BoltzTraP2, band interpolation and Boltzmann transport, 3 runs (12 atoms, 12 bands): from 7 s (45 irreducible k-points) to 9 s (255 irreducible k-points) on 4 vCPUs (AMD EPYC), summing to 23 s.", "Together these used 64 vCPU-minutes."]}}